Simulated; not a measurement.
{"formula": "FePdPt2O6", "space_group": "Cmmm", "property": "effective masses", "method": {"name": "r²SCAN+U without spin–orbit coupling or phonons, as the bare bands' conductivity masses, averaged over each edge's carriers at 300 K", "program": "The DFT code and BoltzTraP2 26.3.1", "known_error": "We have no test on magnets, whose masses depend strongly on the functional and the U."}, "notes": ["A carrier's mass is the harmonic mean over directions.", "The distance to the next band is the least at one k-point, among the states within 0.1 eV of the edge.", "The moments are held in their order, which a real crystal may have lost at 300 K. Another order, even of nearly the same energy, can halve or double a heavy mass.", "These masses can depend strongly on the U, and with the same U two codes differed by a quarter in one of our tests. Real carriers in such a crystal may hop as small polarons, which are left out.", "The remaining notes are on the crystal's structure and ground state.", "In our tests on oxides, the gap in r²SCAN with a U missed measured ones by 0.5 eV on average, and was about as often too wide as too narrow.", "r²SCAN+U can choose the wrong magnetic order, or give one to a crystal that really has none."], "caution": "Some of these results are doubtful; see the notes after them.", "structure": {"cell": {"a": 7.1, "b": 10.017, "c": 3.155}, "sites": [["Fe", "2a", 0, 0, 0], ["Pd", "2b", 0.5, 0, 0], ["Pt", "4f", 0.25, 0.25, 0.5], ["O", "4j", 0, 0.151, 0.5], ["O", "8p", 0.2113, 0.372, 0]], "relaxed_in": "r²SCAN+U (U = 2.5 eV on Fe)", "starting_structure": "a calculated one from the Open Quantum Materials Database"}, "values": {"electron_mass_mₑ": 2.6, "electron_masses_by_direction_mₑ": {"along c": 1.8, "along a": 2.8, "along b": 4.6}, "electron_density_of_states_mass_mₑ": 3.9, "effective_density_of_conduction_states_at_300_K_per_cm3": 2e+20, "distance_to_the_next_conduction_band_of_its_spin_eV": 0.25, "hole_mass_mₑ": 1.4, "hole_masses_by_direction_mₑ": {"along c": 0.51, "along b": 12, "along a": 19}, "hole_density_of_states_mass_mₑ": 3.9, "effective_density_of_valence_states_at_300_K_per_cm3": 2e+20, "distance_to_the_next_valence_band_of_its_spin_eV": 0.2}, "ground_state": {"method": "r²SCAN+U", "program": "dft", "energy_above_hull_meV_per_atom": 8, "magnetic_order": "antiferromagnetic"}, "notes_on_the_results": {"notes": ["HSE06 puts a band edge in another valley, so the masses may differ from these.", "The gap of these bands, 0.93 eV, is well under HSE06's, 1.73, but HSE06 can overstate the gaps of such compounds, so either may be the nearer.", "The magnetic cell is twice as large as the crystal's primitive cell. That folds the bands, so the next band can be the same one, brought from another wavevector."]}, "run_times": {"this_property": ["r²SCAN+U single point with band energies, 6 runs (20 atoms, 180 k-points, spin-polarised): from 15 s (bands at 48 k-points) to 47 s (bands at 320 k-points) on 16 vCPUs (AMD EPYC), summing to 3.7 min.", "BoltzTraP2, band interpolation and Boltzmann transport (20 atoms, 8 bands, 545 irreducible k-points): 8 s on 4 vCPUs (AMD EPYC).", "Together these used 59 vCPU-minutes."]}}